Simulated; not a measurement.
{"formula": "Li5TaO5", "space_group": "C2/m", "property": "Bader charges", "method": {"name": "r²SCAN, with Bader's analysis of the density", "program": "our DFT code", "known_error": "In our tests on over 100 crystals, our DFT code's and VASP's mean charges of an element differed by 0.01 e in the median, and by about 0.3 e at most, in perchlorates, where our DFT code's match a calculation with all the electrons."}, "notes": ["Sites are numbered by element in the order of the structure's list, and are given only where an element's atoms differ by 0.05 e or more.", "A Bader charge is not an oxidation state: in a salt it's usually smaller, and in an alloy it also counts how the atoms share the space.", "Our own script averages the atoms' charges, and gives any maximum of the density on a bond between two like atoms of a non-metal or metalloid to those atoms.", "The values leave out spin–orbit coupling.", "The remaining notes are on the crystal's structure and ground state.", "In a wide-gap oxide of Ti, V, Nb, Ta, Mo or W, the gap in r²SCAN is typically 0 to 15% below the measured edge of absorption, by our tests."], "caution": "The crystal's structure or ground state is in some doubt; see the notes after the results.", "values": {"mean_charges_e": {"Li": 0.89, "Ta": 3.0, "O": -1.49}, "charges_of_unlike_sites_e": {"O1": -1.42, "O2": -1.52, "O3": -1.51}, "mean_basin_volumes_Å3": {"Li": 3.1, "Ta": 8.8, "O": 16.3}}, "structure": {"cell": {"a": 9.709, "b": 3.993, "c": 5.794, "beta": 108.63}, "sites": [["Li", "2a", 0, 0, 0], ["Li", "4i", 0.2857, 0, 0.1534], ["Li", "4i", 0.308, 0, 0.6393], ["Ta", "2c", 0, 0, 0.5], ["O", "2d", 0, 0.5, 0.5], ["O", "4i", 0.1459, 0, 0.3265], ["O", "4i", 0.1568, 0, 0.8177]], "relaxed_in": "r²SCAN", "starting_structure": "a calculated one from the Materials Project"}, "ground_state": {"method": "r²SCAN", "program": "our DFT code", "energy_above_hull_meV_per_atom": 4, "magnetic_order": "none"}, "notes_on_the_results": {"notes": ["The remaining notes are on the crystal's structure and ground state.", "Learned potentials relaxed some other structures of this formula and put them higher, and DFT didn't calculate them, so one may still be lower."]}, "run_times": {"this_property": ["Our DFT code, r²SCAN single point with Bader charges (11 atoms, 392 k-points): 7 s on 4 vCPUs (AMD EPYC)."]}}